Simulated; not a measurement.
{"formula": "C4H14Cl2NO8Sm", "space_group": "P2_1", "property": "second-order optical susceptibility", "method": {"name": "r²SCAN perturbation theory to third order, for the electrons at low frequency with the ions held, on the structure from r²SCAN+rVV10", "program": "Our DFT code, with our own scripts for the figures over directions", "known_error": "In our tests on 17 crystals with gaps over 1.5 eV in r²SCAN, a main entry was typically 15% from the one measured with infrared light and at worst 3 times it, in NaNO₂, and small entries were far rougher."}, "notes": ["The response has local fields but no excitons, and keeps r²SCAN's own gap, which is about 5.5 eV on its k-mesh, though a mesh can miss the band edges.", "d is half of χ⁽²⁾, in Voigt's notation with x along a, y along b and z normal to both. Symmetry, and Kleinman's at low frequency, gives the entries that aren't listed, and all change sign in the inverted crystal.", "A powder's d is Kurtz and Perry's root mean square over orientations, which ignores phase matching. The largest d is a size, without its sign.", "Miller's ratio is the powder's d over the cube of the mean linear susceptibility.", "The groups that contain hydrogen are held in one orientation here. In a real crystal such groups often turn or are disordered, which can average their share of the effect away.", "The tests that give the known error had no compound of Sm.", "The remaining notes are on the crystal's structure and ground state.", "Sm is calculated as trivalent, with its 4f electrons held in the core, so their moment and levels are left out. Its PAW file is pslibrary's, regenerated with an added f projector that was set by agreement with VASP.", "Sm's empty 4f level may really lie below the conduction band, and narrow the gap.", "The gap in r²SCAN+rVV10 is usually too narrow, unless a real 4f level lies inside it."], "values": {"powder_d_pm_per_V": 0.34, "largest_d_with_pump_and_harmonic_polarised_alike_pm_per_V": 0.48, "light_polarised_for_that_d": "at θ = 46° from z and φ = 106° from x", "d_pm_per_V": {"d16": -0.35, "d22": 0.33, "d23": 0.29, "d14": -0.2}, "refractive_indices_for_light_polarised": {"along b": 1.571, "at θ = 76° from z and φ = 0° from x": 1.594, "at θ = 14° from z and φ = 180° from x": 1.623}, "miller_ratio_pm_per_V": 0.092}, "structure": {"cell": {"a": 9.019, "b": 7.321, "c": 9.201, "beta": 91.35}, "sites": [["N", "2a", 0.156, 0.0162, 0.2838], ["H", "2a", 0.0613, 0.0211, 0.2182], ["H", "2a", 0.1228, 1.0145, 0.3903], ["H", "2a", 0.1569, 0.7349, 0.2577], ["H", "2a", 0.1667, 0.4221, 0.2597], ["H", "2a", 0.1839, 0.7203, 0.6525], ["H", "2a", 0.1706, 0.0345, 0.6852], ["H", "2a", 0.2212, 0.1289, 0.2672], ["H", "2a", 0.2194, 0.4095, 0.0978], ["H", "2a", 0.2066, 0.8813, 0.0184], ["H", "2a", 0.2443, 0.5835, 0.7702], ["H", "2a", 0.2391, 0.3486, 0.4854], ["H", "2a", 0.2331, 0.1751, 0.7984], ["H", "2a", 0.3402, 0.7175, 0.068], ["H", "2a", 0.3837, 0.2609, 0.5584], ["Sm", "2a", 0.4837, 0.8846, 0.717], ["C", "2a", 0.2376, 0.8458, 0.2499], ["C", "2a", 0.2967, 0.8516, 0.0969], ["C", "2a", 0.3575, 0.8114, 0.3666], ["C", "2a", 0.4191, 0.9905, 0.0764], ["O", "2a", 0.254, 0.4043, 0.2001], ["O", "2a", 0.2617, 0.073, 0.7361], ["O", "2a", 0.2747, 0.6768, 0.7004], ["O", "2a", 0.3426, 0.3178, 0.4703], ["O", "2a", 0.3534, 0.9016, 0.4813], ["O", "2a", 0.4483, 0.0998, 0.1791], ["O", "2a", 0.4517, 0.6895, 0.3388], ["O", "2a", 0.4849, 0.9897, 0.9577], ["Cl", "2a", 0.0088, 0.3976, 0.425], ["Cl", "2a", 0.1253, 0.3962, 0.8969]], "relaxed_in": "r²SCAN+rVV10", "starting_structure": "a measured one from the Crystallography Open Database"}, "ground_state": {"method": "r²SCAN+rVV10", "program": "our DFT code", "energy_above_hull_meV_per_atom": 59, "magnetic_order_without_4f_moments": "none"}, "notes_on_the_results": {"notes": ["The remaining notes are on the crystal's structure and ground state.", "Its volume ends 5% smaller than in the measured structure from which it began. The calculation leaves out thermal and zero-point expansion."]}, "run_times": {"this_property": ["Our DFT code, r²SCAN DFPT Raman tensors and χ⁽²⁾ with their ground state (60 atoms, 12 k-points, 4×4×4 k-mesh for the field's response in a reduced basis): 34 min on 16 vCPUs (AMD EPYC)."]}}